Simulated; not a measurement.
{"formula": "NaTlAgCl3", "space_group": "P2_1/m", "property": "orbital make-up of the electronic states", "method": {"name": "r²SCAN+rVV10, with Löwdin's projections of the states", "program": "our DFT code", "known_error": "In our tests on 61 crystals, our DFT code and VASP agreed within 0.05 eV on a centre and 1 point on a share nine times in ten, but another choice of orbitals often changes a share by 10 to 60% of itself, and typically moves a centre by 0.1 eV, or by 0.3 for an early metal's d and 0.7 for a metal's p."}, "notes": ["Our DFT code projects the states on free atoms' orbitals, made orthogonal by Löwdin's method, and our own script averages over energy, so counts and shares are approximate.", "A shell's centre is the mean energy of the middle 80% of its filled states, over all its element's atoms, and its marks are the means around their 10% and 90% points. Its count includes its share of the bonds, so a formally empty shell has one too.", "Energies are from the valence-band top, and states are counted down to −12 eV, or −17 for Tl 6s, Tl 6p and Cl 3p. A shell may have gaps between its marks, so its centre is a mean and needn't be a level. Weight in a distant band can pull a mark far out, and the centre too.", "The shares of the highest filled and the lowest empty state are means over any states that are degenerate with them. Those within 0.3 eV can differ, since a flatter band nearby can outweigh that state.", "These states are calculated without spin–orbit coupling, which would split Tl 6p.", "The remaining notes are on the crystal's structure and ground state.", "r²SCAN+rVV10 puts Cu's and Ag's filled d levels too high, so such a compound's gap is typically 1 to 2 eV too narrow, and can close."], "caution": "Some of these results are doubtful; see the notes after them.", "values": {"filled_shells": {"Tl 6s": {"electrons_per_atom": 1.9, "centre_eV": -3.07, "lower_mark_eV": -4.6, "upper_mark_eV": -0.3}, "Tl 6p": {"electrons_per_atom": 0.8, "centre_eV": null, "lower_mark_eV": null, "upper_mark_eV": -1.0}, "Ag 4d": {"electrons_per_atom": 9.9, "centre_eV": -2.19, "lower_mark_eV": -3.7, "upper_mark_eV": -0.6}, "Cl 3p": {"electrons_per_atom": 5.6, "centre_eV": -1.93, "lower_mark_eV": -3.8, "upper_mark_eV": -0.5}}, "shares_within_0.3_eV_of_the_valence_band_top_percent": {"Cl 3p": 57, "Ag 4d": 25, "Tl 6s": 15, "Tl 6p": 1, "the rest": 1}, "shares_within_0.3_eV_of_the_conduction_band_bottom_percent": {"Tl 6p": 24, "Cl 3p": 22, "Tl 6s": 3, "Ag 4d": 1, "the rest": 50}, "shares_of_the_highest_filled_state_percent": {"Cl 3p": 57, "Ag 4d": 25, "Tl 6s": 15, "Tl 6p": 1, "the rest": 1}, "shares_of_the_lowest_empty_state_percent": {"Tl 6p": 27, "Cl 3p": 21, "Tl 6s": 3, "Ag 4d": 1, "the rest": 49}}, "structure": {"cell": {"a": 8.182, "b": 4.175, "c": 9.247, "beta": 103.58}, "sites": [["Na", "2e", 0.1609, 0.25, 0.1369], ["Tl", "2e", 0.7058, 0.25, 0.2333], ["Ag", "2e", 0.5808, 0.25, 0.5994], ["Cl", "2e", 0.0528, 0.25, 0.8358], ["Cl", "2e", 0.2541, 0.25, 0.4599], ["Cl", "2e", 0.6112, 0.25, 0.8792]], "relaxed_in": "r²SCAN+rVV10", "starting_structure": "a calculated one from the Alexandria database"}, "ground_state": {"method": "r²SCAN+rVV10", "program": "our DFT code", "energy_above_hull_meV_per_atom": 50, "magnetic_order": "none"}, "notes_on_the_results": {"notes": ["Part of Tl 6p lies far down, among the s bands, which pull its lower mark down to −14.1 eV, and can pull its centre too, which comes out at −4.39 eV, so neither is given as a value.", "The rest of the states lies in shells that aren't named, such as most elements' outer s, or in no orbital, as between the atoms. At the conduction-band bottom it is so large that the named shells are a poor description. Most metals' empty p shells aren't projected on, so their neighbours' counts and shares take in part of that weight."]}, "run_times": {"this_property": ["Our DFT code, r²SCAN+rVV10 single point with density of states (12 atoms, 72 k-points, 637-point k-mesh for the density of states): 32 s on 16 vCPUs (Intel Xeon)."]}}